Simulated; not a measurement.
{"formula": "RbAuBr3", "space_group": "C2/m", "property": "large polarons", "method": {"name": "r²SCAN+rVV10, by Fröhlich's model and Feynman's solution of it, from the band masses, the Born charges and the vibrations at Γ, with the response to a field in r²SCAN", "program": "dft", "known_error": "In our tests on six simple semiconductors and halides, the electrons' coupling lay within 20% of the value that follows from measurements in five (listed by Devreese, arXiv:cond-mat/0004497) and was half of it in CuCl (whose measured phonon we took from memory), and holes, edges of d or f bands and compounds of Pb, Bi or Po weren't tested."}, "notes": ["Spin–orbit coupling is left out. Where an edge is made of the levels of Au or Br, other than s levels, it can change that carrier's mass severalfold, and the other values change with the mass.", "Masses are in electron masses, at the polar phonons' energy from each band edge, and α is the Fröhlich coupling. The model leaves out short-range forces, which can trap a carrier whatever its α.", "Here k is in the reciprocal vectors of the cell that is given."], "caution": "Some of these results are doubtful; see the notes after them.", "values": {"electron_frohlich_coupling": null, "electron_polaron_binding_meV": null, "electron_polaron_mass_m_e": null, "hole_frohlich_coupling": null, "hole_polaron_binding_meV": null, "hole_polaron_mass_m_e": null, "mean_longitudinal_polar_phonon_meV": null}, "structure": {"cell": {"a": 12.755, "b": 7.342, "c": 8.022, "beta": 120.34}, "sites": [["Rb", "4i", 0.2346, 0, 0.7326], ["Au", "2a", 0, 0, 0], ["Au", "2d", 0, 0.5, 0.5], ["Br", "4i", 0.221, 0, 0.1534], ["Br", "8j", 0.0308, 0.2618, 0.3083]], "relaxed_in": "r²SCAN+rVV10", "starting_structure": "a calculated one from the Materials Project"}, "ground_state": {"method": "r²SCAN+rVV10", "program": "dft", "energy_above_hull_meV_per_atom": 0, "magnetic_order": "none"}, "notes_on_the_results": {"notes": ["A polar vibration is so soft that the coupling depends on small errors in the forces. The lowest polar one lies at 45 cm⁻¹, and its kinetic energy is 54% Rb, 34% Au and 11% Br. Adding (2.5 meV)² to the square of each vibration's energy changes the coupling by more than our limit of 8%.", "ε∞ is 9.90 and ε₀ is 14.8, and 1/ε∞ − 1/ε₀, as a mean over directions, is 0.0397. The longitudinal polar modes that screen most lie between 6 and 12 meV. Of all this, only ε∞ counts as a value.", "Electrons, at a point near k = (0, 0.5, 0): the conductivity mass is 0.16, and α uses ⟨√m⟩² = 0.24. Summed over the polar modes, α is 0.96, and with a mean phonon of 9 meV the length √(ħ/2mω) is 41.4 Å. The polaron is bound by 9.0 meV, and its mass is 0.20. With the band's anisotropy, the coupling is taken to add to the polaron's mass as α = 1.32 would in a round band. By direction and band, the masses run from about 0.065 to 3.6 or more, so one mass stands for them only roughly. At 0.29 Å⁻¹ from this edge the band is still within 0.01 eV of it, where even the heaviest fitted mass would put it 0.09 eV away. So the band is flatter along that way than the model takes it to be, or has another valley there, and these carriers' values are rough. None of these numbers for the electrons counts as a value, since they rest on that soft vibration.", "Holes, at a point near k = (0.44, 0, −0.4): the conductivity mass is 0.30, and α uses ⟨√m⟩² = 0.36. Summed over the polar modes, α is 1.00, and with a mean phonon of 9 meV the length √(ħ/2mω) is 33.9 Å. The polaron is bound by 9.4 meV, and its mass is 0.36. With the band's anisotropy, the coupling is taken to add to the polaron's mass as α = 1.16 would in a round band. By direction and band, the masses run from about 0.15 to 1.1 or more, so one mass stands for them only roughly. None of these numbers for the holes counts as a value, since they rest on that soft vibration, and since in r²SCAN+rVV10 another valley at a point near k = (0, 0.4, 0), or a flat stretch of the band, lies within 0.05 eV of their edge, and the model leaves that out.", "With so narrow a calculated gap, ε∞ and a light band's mass can be far off, and the polarons' values with them.", "The remaining notes are on the crystal's structure and ground state.", "In r²SCAN+rVV10, a gap as narrow as this crystal's is often half the real one, or less."]}, "run_times": {"this_property": ["r²SCAN+rVV10 finite-difference Γ-point phonons with their ground state (10 atoms, 120 k-points): 2.3 min on 16 vCPUs (Intel Xeon).", "r²SCAN DFPT permittivity and Born charges with their ground state (10 atoms, 120 k-points, 972-point k-mesh for the density and further k-points of its own for the field's response): 6.1 min on 16 vCPUs (Intel Xeon).", "r²SCAN+rVV10 single point with band energies, 2 runs (10 atoms, 72 k-points): 20 s (bands at 196 k-points) and 48 s (bands at 197 k-points) on 16 vCPUs.", "r²SCAN+rVV10 single point with band energies, 4 runs (10 atoms, 72 k-points): from 19 s (bands at 1 k-point) to 24 s (bands at 16 k-points) on 4 vCPUs (Intel Xeon), summing to 91 s.", "Together these used 2.6 vCPU-hours."]}}